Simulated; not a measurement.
{"formula": "Ir4Zn2InSn", "space_group": "P4/mmm", "property": "Mössbauer parameters", "of": {"nucleus": "193Ir"}, "method": {"name": "r²SCAN", "program": "dft", "known_error": "These runs use's own PAW data, which differ from the ground state's."}, "notes": ["Spin–orbit coupling is left out, which can move the gradients at and beside Ir, In and Sn. In our tests it moved some heavy elements' by next to nothing, and Bi's in Bi₂Se₃ by over half."], "values": {"sites": {"Ir": {"isomer_shift_mm_per_s": -1.54, "quadrupole_splitting_mm_per_s": -0.35, "Vzz_1e21_V_per_m2": -2.1, "asymmetry": 0.77, "Vzz_axis": "at right angles to c"}}}, "structure": {"cell": {"a": 4.411, "c": 6.248}, "sites": [["Ir", "4i", 0, 0.5, 0.2463], ["Zn", "1a", 0, 0, 0], ["Zn", "1d", 0.5, 0.5, 0.5], ["In", "1b", 0, 0, 0.5], ["Sn", "1c", 0.5, 0.5, 0]], "relaxed_in": "r²SCAN", "starting_structure": "a calculated one from the Open Quantum Materials Database"}, "ground_state": {"method": "r²SCAN", "program": "dft", "energy_above_hull_meV_per_atom": 46, "magnetic_order": "none"}, "notes_on_the_results": {"notes": ["The parameters are for atoms at rest. Velocities are for the γ ray of 73 keV. The splitting has the sign of eQVzz, for the ground level's tabulated quadrupole moment Q of +751 mb (Stone, IAEA, INDC(NDS)-0833, 2021).", "At Ir, a coarser mesh of k-points changes the quadrupole splitting by 0.02 mm/s.", "By Löwdin's projections in the DFT code, Ir's d orbitals hold 8.36 electrons, and dxy + dx²−y² − (dxz + dyz)/2 − dz² is −0.03, with z along the axis of Vzz. These counts move charge from anions to cations, so they compare only between sites with like neighbours, and to about 0.03 electron. A positive imbalance makes Vzz more positive, but uneven p orbitals, which aren't counted, often outweigh it.", "The isomer shift is against Ir metal, from the density at the nucleus by a straight line that is fitted to the measured shifts of 7 sites. So few sites make the known error itself unsure, and five of them are complex ions, which we calculated in salts of our own choice."]}, "run_times": {"this_property": ["r²SCAN single point with electric field gradients (8 atoms, 3,042 k-points): 80 s on 4 vCPUs (Intel Xeon).", "r²SCAN single point with electric field gradients on a coarser k-mesh as a check (8 atoms, 1,400 k-points): 48 s on 4 vCPUs (Intel Xeon).", "r²SCAN single point (8 atoms, 720 k-points): 23 s on 4 vCPUs (AMD EPYC).", "Together these used 10 vCPU-minutes."]}}